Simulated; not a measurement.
{"formula": "Zr2Mn17", "space_group": "Cm", "property": "Bader charges", "method": {"name": "r²SCAN, with Bader's analysis of the density", "program": "our DFT code", "known_error": "In our tests on over 100 crystals, our DFT code's and VASP's mean charges of an element differed by 0.01 e in the median, and by about 0.3 e at most, in perchlorates, where our DFT code's match a calculation with all the electrons."}, "notes": ["Sites are numbered by element in the order of the structure's list, and are given only where an element's atoms differ by 0.05 e or more.", "A Bader charge is not an oxidation state: in a salt it's usually smaller, and in an alloy it also counts how the atoms share the space.", "Our own script averages the atoms' charges, and gives any maximum of the density on a bond between two like atoms of a non-metal or metalloid to those atoms.", "Electrons between the atoms, as in an electride, count as an atom's unless the density has a maximum there.", "The remaining notes are on the crystal's structure and ground state.", "A non-collinear magnetic order, of which none was calculated, may be lower.", "r²SCAN can give a metal moments that are too large, or that the real one lacks, and can choose the wrong order.", "r²SCAN's large moments on Mn made several metals' volumes over 5% too large in our tests."], "caution": "The crystal's structure or ground state is in some doubt; see the notes after the results.", "values": {"mean_charges_e": {"Zr": 1.42, "Mn": -0.17}, "charges_of_unlike_sites_e": {"Mn1": -0.2, "Mn2": -0.15, "Mn3": 0.04, "Mn4": -0.33, "Mn5": 0.1, "Mn6": -0.1, "Mn7": -0.22, "Mn8": -0.18, "Mn9": -0.22, "Mn10": -0.17, "Mn11": -0.26}, "mean_basin_volumes_Å3": {"Zr": 16.8, "Mn": 15.2}}, "structure": {"cell": {"a": 9.972, "b": 8.9, "c": 6.678, "beta": 99.34}, "sites": [["Zr", "2a", 0, 0, 0], ["Zr", "2a", 0.2958, 0, 0.7102], ["Mn", "2a", 0.0037, 0, 0.5034], ["Mn", "2a", 0.3023, 0, 0.2182], ["Mn", "2a", 0.5653, 0, 0.4894], ["Mn", "2a", 0.6733, 0, 0.8902], ["Mn", "2a", 0.757, 0, 0.2736], ["Mn", "4b", 0.0015, 0.3467, 0.047], ["Mn", "4b", 0.0609, 0.2488, 0.718], ["Mn", "4b", 0.1411, 0.2066, 0.3571], ["Mn", "4b", 0.2557, 0.2503, 0.0097], ["Mn", "4b", 0.3123, 0.3466, 0.6546], ["Mn", "4b", 0.4003, 0.2366, 0.3652]], "relaxed_in": "r²SCAN", "starting_structure": "a calculated one from the Alexandria database"}, "ground_state": {"method": "r²SCAN", "program": "our DFT code", "energy_above_hull_meV_per_atom": 79, "magnetic_order": "antiferromagnetic", "kind_of_order_is_decided_in_this_method": false}, "notes_on_the_results": {"notes": ["The remaining notes are on the crystal's structure and ground state.", "The crystal's relaxation began in space group R-3m with 19 atoms in the primitive cell, and didn't keep that symmetry.", "The magnetic order is undecided, since the lowest states are too close to rank with confidence."]}, "run_times": {"this_property": ["Our DFT code, r²SCAN single point with Bader charges (38 atoms, 144 k-points, spin-polarised): 23 min on 16 vCPUs (Intel Xeon)."]}}